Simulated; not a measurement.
{"formula": "Zr5VRu4", "space_group": "P4/mmm", "property": "plasma frequency and Fermi velocity", "method": {"name": "r²SCAN", "program": "The DFT code and BoltzTraP2 26.3.1", "known_error": "In our tests on 28 metals, its plasma frequencies missed the measured ones by 13% in the median and were mostly too high, most of all in the magnets Fe and FeSn, at 1.7 and 2.6 times the measured."}, "notes": ["BoltzTraP2 interpolated the bands from 2772 irreducible k-points. The sums over the Fermi surface are at 300 K, without spin–orbit coupling. The plasma frequency is Drude's, unscreened. All electrons are taken to have one mean free path λ, which isn't calculated. Correlations that make electrons heavier are left out.", "These are the figures of the magnetic order that is given, and can change much with that order.", "The remaining notes are on the crystal's structure and ground state.", "r²SCAN can give a metal moments that are too large, or that the real one lacks, and can choose the wrong order."], "values": {"plasma_frequency_eV": 3.05, "rms_fermi_velocity_1e5_m_per_s": 4.64, "resistivity_times_mean_free_path_1e-16_ohm_m2": 27.6, "lowest_plasma_frequency_eV": 2.76, "highest_plasma_frequency_eV": 3.19, "resistivity_times_mean_free_path_along_best_axis_1e-16_ohm_m2": 25.0, "resistivity_times_mean_free_path_along_worst_axis_1e-16_ohm_m2": 34.8}, "structure": {"cell": {"a": 3.278, "c": 16.468}, "sites": [["Zr", "1a", 0, 0, 0], ["Zr", "2g", 0, 0, 0.1971], ["Zr", "2g", 0, 0, 0.3938], ["V", "1d", 0.5, 0.5, 0.5], ["Ru", "2h", 0.5, 0.5, 0.0989], ["Ru", "2h", 0.5, 0.5, 0.2964]], "relaxed_in": "r²SCAN", "starting_structure": "a calculated one from the Alexandria database"}, "ground_state": {"method": "r²SCAN", "program": "dft", "energy_above_hull_meV_per_atom": 0, "magnetic_order": "antiferromagnetic"}, "notes_on_the_results": {"notes": ["The plasma frequency is 3.19 eV in the ab plane and 2.76 along c, with a root mean square of 3.05. On their own k-mesh, these sums have 0.29 states per eV and atom at the Fermi level.", "The resistivity times λ is 25.0 × 10⁻¹⁶ Ω m² in the ab plane and 34.8 along c, with a harmonic mean of 27.6."]}, "run_times": {"this_property": ["r²SCAN single point with band energies, 22 runs (20 atoms, 512 k-points, spin-polarised): from 57 s (bands at 308 k-points) to 5.0 min (bands at 320 k-points) on 16 vCPUs, summing to 58 min.", "BoltzTraP2, band interpolation and Boltzmann transport, 6 runs (20 atoms, 24 bands): from 5 s (72 irreducible k-points) to 83 s (2,772 irreducible k-points) on 4 vCPUs (AMD EPYC), summing to 2.2 min.", "Together these used 16 vCPU-hours."]}}